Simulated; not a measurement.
{"property": "capture of carriers at a defect's level", "host": "Hf₀.₅Zr₀.₅O₂ in hafnia's polar orthorhombic form, with Hf and Zr in alternate (001) planes", "formula": "HfZrO4", "space_group": "Pc", "defect": "C on a site of O next to Si on a site of Hf", "symbol": "C_O–Si_Hf", "level": "(+1/0)", "lies_on": "site 4 of O's 4 kinds (2 Hf and 2 Zr at a mean 2.19 Å in the crystal)", "series": ["Capture at the levels of C_O–Si_Hf in Hf₀.₅Zr₀.₅O₂ in hafnia's polar orthorhombic form, with Hf and Zr in alternate (001) planes", "Capture at the (+1/0) level of C_O in Hf₀.₅Zr₀.₅O₂ in hafnia's polar orthorhombic form, with Hf and Zr in alternate (001) planes, alone and with a neighbouring defect", "Capture at the (+1/0) level of Si_Hf in Hf₀.₅Zr₀.₅O₂ in hafnia's polar orthorhombic form, with Hf and Zr in alternate (001) planes, alone and with a neighbouring defect"], "method": "Every value is calculated by DFT, and not measured, in our plane-wave PAW DFT code. Each is under its method's name: the screened hybrid HSE06; DD-r²SCAN, which is r²SCAN with a share of 1/ε∞ = 0.205 of unscreened exact exchange; the middle-range hybrid HISS; or plain r²SCAN, whose gap is too narrow. The cell has 144 sites, on r²SCAN's lattice, with one mean-value k-point and smooth cutoffs centred on 510 eV (HSE06 and HISS) and 540 eV (DD-r²SCAN and r²SCAN). Each charge's start came from a search of many sites, shapes and spins in r²SCAN and HSE06, on an earlier build. HSE06 relaxed those starts. To find two states that a downhill path joins, one charge's structure is then given the other charge and relaxed. Each method relaxed both states at those spins, and followed each along the line through the minima, with closed shells kept unpolarised. Lower electronic states were searched for at both minima's structures, and not at the other points. The points take a looser SCF tolerance than the default, which moved a test's energy by under 0.2 meV. Where the carrier leaves its orbital on the defect, the difference of the two curves is extended as a straight line. Levels have Kumagai and Oba's correction (Phys. Rev. B 89, 195205), and count from that method's own band edges. The ions beyond the cell are added, as a second vibration that a point charge displaces, to the relaxation energies, Huang–Rhys factors, light, barriers and cross-sections. Cross-sections follow Alkauskas, Yan and Van de Walle (Phys. Rev. B 90, 075202), on each method's anharmonic curves. All take HSE06's electron–phonon coupling with the bands within 26 meV of the edge, uncorrected for the cell's charge, and a point charge's Sommerfeld factor at HSE06's harmonic mean mass. That analysis is by our own code. There is no spin–orbit coupling, dispersion term, vibrational entropy or narrowing of the gap by vibrations.", "lab_check": {"result": "This kind missed most of the marks that were set before it was compared with measurements. Only its levels passed. The figures are HSE06's, mostly for Si, Ge and GaN, and no gate oxide or silicon nitride was checked.", "levels": "Passed in HSE06 and DD-r²SCAN, and missed in the other two. 55 of 57 were found, and missed by 0.13 eV on average (10% of the gap), and by up to 0.67. DD-r²SCAN's missed by 0.13, HISS's by 0.18 and r²SCAN's by 0.28. Differences within a host missed by 0.14 eV, which is 90% of their mean size, though those over 0.2 eV had the right sign in 93% of pairs. The only three in oxides (Ga₂O₃ and ZnO) were all about 0.4 eV too shallow (34 to 71% of their depth). HSE06's gaps of GaN and AlN are 8% too narrow, and the other hybrids' 5 to 16% too wide. Oxides' gaps may be further off.", "relaxation_energies": "Missed. 20 were too large by 0.17 eV on average (53% of the measured mean), as an offset and not a factor, and the other hybrids' were larger still. In GaN about 0.07 eV of that comes from how the measured ones are defined. Changes within a host were good to 28%, and those over 0.1 eV had the right sign in 96% of pairs. Ten phonon energies were 37% too low, largely as they leave out the ions beyond the cell.", "light": "Missed. All 16 energies were too low, by 0.45 eV on average (17%; DD-r²SCAN's missed by 12% and HISS's by 11%) and by up to 1.3 in ZnO, though changes over 0.2 eV within a host all had the right sign. Ten widths in GaN were within 11% on average, but their order was unreliable.", "cross_sections": "Missed badly. 30 of 44 got a value. The 16 that release under three times their relaxation energy were off by a median factor of 10, and by up to 10⁵. The other 14 were off by a median factor of about 6,000, and by up to 10¹⁰ or more, nearly all too low, as were all 7 at attractive centres.", "barriers": "Missed. The cross-sections' own had a value for only 11, which missed by 0.02 eV on average, or as much as their size. Of the 16 classical barriers on the curves, 8 were under 0.1 eV, and the rest were 0.12 to 2.3 eV. So a high barrier or a small cross-section here doesn't show that the real capture is slow."}, "known_error": "A random sample, of 69 levels of 25 defects, was repeated in HSE06 in a cell about twice as large, at one k-point. In gaps over 2 eV the levels moved by 0.3% of the gap on average, the relaxation energies by 1.5% of their mean and the barriers by 5% of theirs. In narrower gaps those were 1.3%, 7% and 27%, the last mostly in a few cases. Cross-sections typically moved under twofold, but at worst by over 10⁵ (in Ge). By the later, fuller set of those repeats, about one in nine distances between the minima, and one in seven Huang–Rhys factors, moved by 10% or more. Searching 26 crossings in all coordinates changed their barriers by about 20% of their mean, and lowered 5 by over 0.1 eV. In a small cell, VASP's HSE06 repeated 172 sums of the two relaxation energies to 0.3% of their mean in the wider gaps, and to 0.5% in the narrower. In one more it ended in another electronic state, and was 55% higher. A barrier that rests on an extended curve is rough. Searching 61 defects again, with three times the random moves, found a lower state at 7 of their 183 stable charges (4%).", "definitions": "Q is the mass-weighted distance along the straight line from the higher charge's minimum (x = 0) to the lower's (x = 1). A charge's relaxation energy is its energy at the other's structure above its own minimum. Its phonon energy is from the cell's curvature along Q about that minimum, and its Huang–Rhys factor counts the phonons in its relaxation. A barrier on the curves is the least classical energy at which the two states meet, with the carrier at its band's edge. Tunnelling or a crossing off the line can make a real activation energy far lower, and a repulsive centre's field adds to it. Marcus's is (released − λ)²/4λ, for the mean relaxation energy λ, where the two are within twofold. A capture is inverted if it releases more than the final charge's relaxation energy. Light's energies are vertical ones, between the level and that band's edge. They're given where they lie in the gap and both charges keep the carrier on the defect, and don't show that it glows. A width is at half height, for a Gaussian. It takes one vibration along the line for all those in the cell, and so is narrower than they would give wherever soft and stiff ones both take part. A cross-section is for direct capture by many phonons alone, into one final structure, and is the coefficient over √(3kT/m), with the density-of-states mass. It leaves out capture through excited or hydrogen-like states, other vibrations, Auger capture and light, so a real one can be far larger. The carrier is taken to be in its band, though many oxides trap holes by themselves. A host's atom between the sites, with an empty site beside it, has sometimes just swung aside by about 1 Å, with its bonds whole. A small v is a vacancy.", "notes_with_values_in_HSE06_unless_they_name_another_method": ["In this host HSE06 traps a hole with no defect, about 0.35 eV from its band's edge. So a defect binds one only by as much as its level is deeper than that.", "Some of these results are doubtful; see the notes after them."], "band_gap_eV": {"HSE06": 5.62, "DD-r²SCAN": 6.33, "HISS": 6.49, "r²SCAN": 4.47}, "level_above_valence_band_eV": {"HSE06": 3.64, "DD-r²SCAN": 4.12, "HISS": 4.4, "r²SCAN": 2.84}, "distance_between_the_minima_u½Å": {"HSE06": 2.84, "DD-r²SCAN": 2.87, "HISS": 2.9, "r²SCAN": 2.78}, "longest_move_of_an_atom_Å": {"HSE06": 0.25, "DD-r²SCAN": 0.26, "HISS": 0.26, "r²SCAN": 0.26}, "part_of_each_relaxation_energy_from_ions_beyond_the_cell_eV": 0.29, "states": [{"charge": 1, "net_spin_μB": 1, "structure_in_HSE06": "One Si lies 0.70 Å from a 7-fold site of Hf, with 3 O at 1.65 to 1.67 Å and 1 C at 1.85 Å. One C lies between the sites, with 1 O at 1.41 Å, 1 Si at 1.85 Å, 1 Hf at 2.37 Å and 1 Zr at 2.81 Å. A 4-fold site of O is empty, 2.49 Å from the Si and 1.11 Å from the C. Those two atoms are 1.85 Å apart.", "relaxation_energy_eV": {"HSE06": 1.26, "DD-r²SCAN": 1.31, "HISS": 1.37, "r²SCAN": 1.19}, "phonon_energy_meV": {"HSE06": 32, "DD-r²SCAN": 33, "HISS": 33, "r²SCAN": 32}, "Huang_Rhys_factor": {"HSE06": 34.0, "DD-r²SCAN": 35.0, "HISS": 36.0, "r²SCAN": 32.0}}, {"charge": 0, "net_spin_μB": 0, "structure_in_HSE06": "One Si lies 0.65 Å from a 7-fold site of Hf, with 3 O at 1.67 to 1.71 Å and 1 C at 1.84 Å. One C lies 0.88 Å from a 4-fold site of O, with 1 O at 1.56 Å, 1 Si at 1.84 Å, 1 Hf at 2.27 Å and 2 Zr at 2.61 to 2.83 Å. Those two atoms are 1.84 Å apart.", "relaxation_energy_eV": {"HSE06": 1.13, "DD-r²SCAN": 1.17, "HISS": 1.23, "r²SCAN": 1.05}, "phonon_energy_meV": {"HSE06": 31, "DD-r²SCAN": 31, "HISS": 32, "r²SCAN": 30}, "Huang_Rhys_factor": {"HSE06": 31.0, "DD-r²SCAN": 32.0, "HISS": 33.0, "r²SCAN": 29.0}}], "electron_capture": {"reaction": "C_O–Si_Hf(+1) + e⁻ → C_O–Si_Hf(0)", "centre": "attractive", "energy_released_eV": {"HSE06": 1.98, "DD-r²SCAN": 2.21, "HISS": 2.09, "r²SCAN": 1.62}, "Marcus's_barrier_eV": {"HSE06": 0.13, "DD-r²SCAN": 0.19, "HISS": 0.12, "r²SCAN": 0.06}, "emitted_light_eV": {"HSE06": 0.85, "DD-r²SCAN": 1.04, "HISS": 0.86, "r²SCAN": 0.58}, "its_width_at_0_K_eV": {"HSE06": 0.5, "DD-r²SCAN": 0.51, "HISS": 0.52}, "absorbed_light_that_frees_the_carrier_eV": {"HSE06": 3.24, "DD-r²SCAN": 3.52, "HISS": 3.46, "r²SCAN": 2.82}, "doubts_on_the_cross_section": "An attractive centre often captures much faster through its hydrogen-like states.", "direct_multiphonon_cross_section_at_300_K_cm²": {"HSE06": 2.2e-15, "DD-r²SCAN": 2.9e-16, "HISS": 3e-15, "r²SCAN": 2.2e-14}, "its_range_among_the_hybrids_in_decades": 1.0, "in_HSE06": {"coupling_eV_per_u½Å": 0.035, "coupling_taken_at": "C_O–Si_Hf(0)", "Sommerfeld_factor_at_300_K": 9.2, "coefficient_at_300_K_cm³_per_s": 1.9e-08, "cross_section_cm²": {"150 K": 1.7e-15, "450 K": 3.5e-15}, "its_activation_energy_near_300_K_eV": 0.03}}, "hole_capture": {"reaction": "C_O–Si_Hf(0) + h⁺ → C_O–Si_Hf(+1)", "centre": "neutral", "energy_released_eV": {"HSE06": 3.64, "DD-r²SCAN": 4.12, "HISS": 4.4, "r²SCAN": 2.84}, "Marcus's_barrier_eV": {"HSE06": 1.26, "DD-r²SCAN": 1.68, "HISS": 1.86, "r²SCAN": 0.66}, "emitted_light_eV": {"HSE06": 2.38, "DD-r²SCAN": 2.81, "HISS": 3.04, "r²SCAN": 1.65}, "its_width_at_0_K_eV": {"HSE06": 0.55, "DD-r²SCAN": 0.56, "HISS": 0.58, "r²SCAN": 0.54}, "absorbed_light_that_frees_the_carrier_eV": {"HSE06": 4.77, "DD-r²SCAN": 5.29, "HISS": 5.64, "r²SCAN": 3.89}, "direct_multiphonon_cross_section_at_300_K_cm²": {"HSE06": "under 1e-24", "DD-r²SCAN": "under 1e-24", "HISS": "under 1e-24", "r²SCAN": 1.9e-21}, "in_HSE06": {"coupling_eV_per_u½Å": 0.0071, "coupling_taken_at": "C_O–Si_Hf(+1)", "Sommerfeld_factor_at_300_K": 1.0}}, "agreement_between_methods": {"the_level_lies": {"in the gap's upper half": "HSE06, DD-r²SCAN, HISS and r²SCAN"}, "the_lower_barrier_on_the_curves_is": {"the electron's": "HSE06, DD-r²SCAN, HISS and r²SCAN"}, "the_electron's_capture_is": {"inverted": "HSE06, DD-r²SCAN, HISS and r²SCAN"}, "the_hole's_capture_is": {"inverted": "HSE06, DD-r²SCAN, HISS and r²SCAN"}, "range_of_λ_among_the_hybrids_as_percent_of_its_mean": 8}, "atoms_in_HSE06": {"orbital_that_takes_the_carrier": "By Löwdin's projections at x = 0.5 and one k-point, which can make like atoms differ, it has 57% on C1 (mostly p), 7% on Zr2 (mostly d) and 6% on O1 (mostly p), and 1% on the half of the atoms that is furthest from the defect.", "bonds_and_near_distances_that_change_most_Å_from_+1_to_0": ["Zr2–C1 3.222 → 2.828", "Zr1–C1 2.814 → 2.613", "O1–C1 1.414 → 1.562", "Zr2–O9 2.068 → 2.183", "O7–Zr3 2.353 → 2.251", "Hf1–C1 2.371 → 2.272"], "columns": "atom | place at x = 0, in Å from the defect's middle | move to x = 1, in Å | moments at x = 0 and 1, in μB | Bader charges likewise", "nearest_atoms": ["Si1 | 0.90 1.03 -0.38 | -0.09 -0.06 0.06 | 0.06 0.00 | 3.18 3.16", "C1 | -0.27 -0.41 -0.33 | -0.14 0.02 0.21 | 0.57 0.00 | -0.74 -1.32", "O1 | -0.84 -0.63 -1.60 | -0.02 0.00 0.01 | 0.11 0.00 | -1.29 -1.22", "O2 | -0.03 2.16 -1.15 | -0.02 -0.01 0.02 | 0.01 0.00 | -1.55 -1.55", "O3 | 1.24 1.42 1.19 | -0.02 -0.01 0.05 | 0.00 0.00 | -1.55 -1.55", "O4 | 2.36 1.32 -1.14 | -0.06 -0.04 0.04 | 0.00 0.00 | -1.56 -1.55", "Zr1 | 0.51 -1.97 1.89 | -0.01 0.05 -0.08 | 0.02 0.00 | 2.72 2.68", "Hf1 | -1.94 -2.08 -0.51 | 0.02 0.04 0.02 | 0.02 0.00 | 2.71 2.68", "O5 | -0.81 -0.60 3.03 | 0.02 0.02 -0.01 | 0.00 0.00 | -1.41 -1.41", "Zr2 | -2.28 0.49 2.02 | 0.05 -0.06 -0.14 | 0.03 0.00 | 2.71 2.67", "O6 | -1.32 -2.91 1.27 | -0.01 -0.01 0.01 | 0.00 0.00 | -1.38 -1.38", "O7 | -3.18 -0.92 0.72 | -0.10 -0.07 -0.01 | 0.01 0.00 | -1.40 -1.39", "O8 | 2.09 -1.04 0.79 | 0.07 0.00 0.01 | 0.03 0.00 | -1.34 -1.34", "O9 | -2.81 1.41 3.80 | 0.03 -0.01 -0.03 | 0.00 0.00 | -1.37 -1.38", "Zr3 | -4.84 -1.99 2.00 | -0.01 0.01 -0.01 | 0.00 0.00 | 2.75 2.74"]}, "curves_in_HSE06": {"columns": "x | Q in u½Å | the cell's energy in eV above its own minimum, of C_O–Si_Hf(+1) | of C_O–Si_Hf(0). Brackets mark a point that the curve leaves out, as one charge's electrons are changing their state there or before it, and a dash one that wasn't obtained.", "points": ["-1.60 | -4.54 | 2.590 | (4.745)", "-0.77 | -2.19 | 0.602 | 2.464", "-0.38 | -1.07 | 0.143 | 1.545", "0.00 | 0.00 | 0.000 | 0.840", "0.25 | 0.71 | 0.062 | 0.481", "0.50 | 1.42 | 0.247 | 0.217", "0.75 | 2.13 | 0.552 | 0.055", "1.00 | 2.84 | 0.975 | 0.000", "1.40 | 3.97 | 1.899 | 0.148", "1.80 | 5.11 | 3.124 | 0.615", "2.19 | 6.21 | 4.610 | 1.422", "2.57 | 7.31 | (6.255) | 2.631"]}, "host_crystal": {"primitive_cell_Å": ["0.0000 5.0511 0.0000", "-0.0077 0.0000 5.0781", "5.2654 0.0000 -0.0080"], "supercell_matrix": [[-2, 1, -1], [1, -2, -1], [-1, -2, 1]], "nearest_image_Å": 12.5, "means_over_directions_in_r²SCAN": {"optical_permittivity": 4.88, "static_permittivity": 23.6, "mean_longitudinal_optical_phonon_meV": 83}, "masses_of_one_band_and_valley_in_HSE06": {"electron": {"density_of_states": 1.8, "harmonic_mean": 1.8}, "hole": {"density_of_states": 2.5, "harmonic_mean": 1.7}}}, "notes_on_the_results": {"notes_with_values_in_HSE06_unless_they_name_another_method": ["This C_O–Si_Hf(+1) lies 0.05 eV above the lowest that was found at that charge, which lies on site 2 of O's 4 kinds (2 Hf and 1 Zr at a mean 2.11 Å in the crystal). The level between the two charges' lowest states, which needs a change of site, is at 3.69 eV from the valence band's edge.", "In C_O–Si_Hf(+1), C has left its site.", "C_O–Si_Hf(0) is never the lowest charge (a negative U), by at least 0.18 eV: +1 and -2 are equal at 3.51 eV from the valence band's edge, though their lowest states and its own aren't all on one kind of site.", "When the lowest C_O–Si_Hf(+1) was given an electron, it relaxed to a state 0.22 eV above the lowest C_O–Si_Hf(0), which lies on site 4 of O's 4 kinds (2 Hf and 2 Zr at a mean 2.19 Å in the crystal)."]}, "run_times": ["HSE06 relaxation and search for lower electronic states in our DFT code, 4 runs (144 atoms): 30 to 40 s each on one H100.", "HSE06 in our DFT code: both charges' relaxations, the points of both curves, and the searches for lower electronic states (144 atoms): 211 s on one H100.", "HSE06 relaxation of the perfect supercell, and band edges in the primitive cell, in our DFT code (144 atoms): 24 s on one H200.", "HSE06 electron–phonon couplings with the band edges in our DFT code (144 atoms): 145 s on one H100.", "DD-r²SCAN in our DFT code: both charges' relaxations, the points of both curves, and the searches for lower electronic states (144 atoms): 269 s on one H100.", "DD-r²SCAN relaxation of the perfect supercell, and band edges in the primitive cell, in our DFT code (144 atoms): 24 s on one H200.", "HISS in our DFT code: both charges' relaxations, the points of both curves, and the searches for lower electronic states (144 atoms): 270 s on one H100.", "HISS relaxation of the perfect supercell, and band edges in the primitive cell, in our DFT code (144 atoms): 34 s on one H200.", "r²SCAN in our DFT code: both charges' relaxations, the points of both curves, and the searches for lower electronic states (144 atoms): 1,069 s on 32 vCPUs (Intel Xeon 6975P-C).", "r²SCAN relaxation of the perfect supercell, and band edges in the primitive cell, in our DFT code (144 atoms): 17 s on 32 vCPUs (AMD EPYC)."]}